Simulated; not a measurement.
{"molecule": "Pt(MeCp)HMe2", "what": "The cross section and rate for the ionisation of hydridodimethyl(methylcyclopentadienyl)platinum by electrons, with its polarisability, in the gas", "formula": "C8H14Pt", "ligands": {"MeCp": "methylcyclopentadienyl", "Me": "methyl"}, "about": "Each species is calculated as one molecule in vacuum, in its lowest form found. Molecules are chosen to fill series, and some have never been made.", "method": {"structure": "The lowest form found of the neutral, a singlet, from starts that the learned potential OrbMol-v2 proposed. It was relaxed in ωB97X-D3(BJ), in PySCF.", "cross_section": "The binary-encounter-Bethe (BEB) model of Kim and Rudd (Phys. Rev. A 50, 3954), a formula with no fitted constant, on the binding and kinetic energies of Hartree–Fock orbitals from PySCF 2.15.1. Those are in def2-TZVP. The level with the largest share (95%) of the orbital that ωB97X-D3(BJ)'s ion lacks is moved to ωB97M-V's vertical ionisation energy, as is any that lies above that, and the others keep Hartree–Fock's energies, which are often too deep. The rates depend strongly on those levels, so they're rougher than the peak. It's the total over all the ions that a collision gives, but leaves out excitation followed by autoionisation. Orbitals of like energies are listed together. Atoms beyond Ne have that basis uncontracted, and SBKJC core potentials, after Huo and Kim (Chem. Phys. Lett. 319, 576). Ionisation from those cores is left out.", "on_G₀W₀'s_levels": "The same sum, on ωB97X-D3(BJ)'s orbitals in that basis, with their binding energies from PySCF's G₀W₀ (density-fitted, by analytic continuation), and with no level moved. Each estimates a band of the photoelectron spectrum, without spin–orbit coupling, though beyond about 20 eV a real band often breaks up into satellites. Levels that DFT puts deeper than 40 eV only keep DFT's energies, and are marked so. A level's make-up is Löwdin's, in the free atoms' orbitals.", "dipole_and_polarisability": "ωB97M-V without its VV10 term, in PySCF, with all electrons in x2c-TZVPPall and diffuse functions. The polarisability is the electronic part alone, from the dipole in small static fields."}, "checks_against_measurements": ["On 1 measured peak cross section of a transition metal's compound, BEB on Hartree–Fock's levels is off by 0.30 Å² (2.0%), but that is too few to judge. BEB on G₀W₀'s levels is off by 9.7%.", "The rates, and the cross sections away from the peak, aren't checked.", "On 23 measured first photoelectron bands of transition metals' compounds (mostly closed shells), G₀W₀ is off by a mean of 0.25 eV (2.6%) and at most 0.7 eV, which passes the limit of 5% that was set beforehand. Their deeper levels aren't checked.", "On 16 measured polarisabilities (of hydrides, halides, three metallocenes and OsO4), ωB97M-V is off by a mean of 0.31 Å³ (3.6%), which passes the limit of 6% that was set beforehand, as do its trends. It had no case like this one, so this counts as unchecked."], "vertical_ionisation_energy_eV": {"ωB97M-V": 8.08, "PBE0-D3(BJ)": 7.92, "r²SCAN-D4": 7.79, "B2GP-PLYP-D3(BJ)": 8.03}, "Hartree–Fock_orbitals_[binding_eV,kinetic_eV,electrons]": [[8.6, 33.0, 4, "moved to the ionisation energy"], [11.1, 36.5, 2], [11.8, 50.1, 2], [12.1, 54.5, 4], [12.9, 44.4, 2], [13.6, 41.2, 2], [13.8, 28.7, 2], [14.0, 35.5, 2], [14.5, 34.2, 4], [15.0, 29.4, 4], [15.6, 34.0, 4], [16.0, 30.4, 4], [16.6, 26.1, 2], [19.1, 31.9, 2], [20.2, 33.2, 2], [20.8, 35.3, 2], [24.1, 34.7, 2], [24.7, 32.5, 2], [25.1, 38.8, 2], [26.6, 40.9, 2], [28.2, 38.4, 2], [32.6, 37.6, 2], [71.6, 64.0, 6], [121.8, 49.1, 2], [305.9, 435.9, 16]], "BEB_cross_section_Å²": {"10 eV": 0.847, "12 eV": 1.77, "15 eV": 4.0, "20 eV": 9.38, "30 eV": 17.4, "50 eV": 24.0, "70 eV": 25.5, "100 eV": 24.8, "200 eV": 19.8, "500 eV": 11.7, "1000 eV": 7.08}, "its_peak": {"eV": 74, "Å²": 25.5}, "BEB_rate_coefficient_for_Maxwellian_electrons_m³_per_s": {"kT = 2 eV": {"value": 1e-15, "with_the_methods'_highest_and_lowest_ionisation_energies": [1e-15, 1.2e-15]}, "kT = 3 eV": {"value": 6.5e-15, "with_the_methods'_highest_and_lowest_ionisation_energies": [6.5e-15, 7.2e-15]}, "kT = 5 eV": {"value": 3.7e-14, "with_the_methods'_highest_and_lowest_ionisation_energies": [3.7e-14, 3.9e-14]}, "kT = 10 eV": {"value": 1.8e-13, "with_the_methods'_highest_and_lowest_ionisation_energies": [1.8e-13, 1.8e-13]}}, "on_G₀W₀'s_levels": {"G₀W₀_levels_[binding_eV,kinetic_eV,electrons,make-up]": [[8.1, 38.7, 2, "67% C 2p"], [8.3, 36.8, 2, "80% C 2p"], [9.5, 54.7, 2, "63% Pt 5d, 21% C 2p"], [10.1, 52.4, 4, "62% Pt 5d, 28% C 2p"], [10.7, 34.0, 2, "53% C 2p"], [11.9, 43.7, 2, "48% C 2p, 37% Pt 5d"], [12.5, 41.3, 2, "37% Pt 5d, 35% C 2p"], [12.7, 33.8, 4, "62% C 2p, 30% H 1s"], [13.2, 34.5, 4, "68% C 2p, 22% H 1s"], [13.8, 28.9, 4, "62% C 2p, 29% H 1s"], [13.9, 35.9, 2, "64% C 2p, 20% H 1s"], [14.1, 31.7, 2, "57% C 2p, 22% H 1s"], [14.6, 30.8, 4, "54% C 2p, 30% H 1s"], [14.9, 26.1, 2, "72% C 2p"], [17.1, 33.5, 2, "59% C 2p, 21% H 1s"], [17.9, 32.6, 2, "51% C 2p, 25% H 1s"], [18.3, 35.9, 2, "51% C 2p, 24% C 2s"], [21.1, 35.9, 2, "52% C 2s, 40% H 1s"], [21.7, 33.6, 2, "52% C 2s, 38% H 1s"], [21.8, 39.3, 2, "46% C 2s, 26% C 2p"], [22.7, 41.6, 2, "54% C 2s, 30% C 2p"], [24.2, 39.1, 2, "57% C 2s, 24% C 2p"], [27.3, 38.1, 2, "63% C 2s, 25% C 2p"], [63.8, 64.5, 6, "99% Pt 5p", "DFT's"], [109.7, 50.3, 2, "96% Pt 5s", "DFT's"], [279.9, 435.5, 16, "99% C 1s", "DFT's"]], "BEB_cross_section_Å²": {"10 eV": 0.76, "12 eV": 2.25, "15 eV": 5.59, "20 eV": 12.2, "30 eV": 21.4, "50 eV": 28.4, "70 eV": 29.7, "100 eV": 28.7, "200 eV": 22.6, "500 eV": 13.2, "1000 eV": 7.97}, "its_peak": {"eV": 71, "Å²": 29.7}, "BEB_rate_coefficient_for_Maxwellian_electrons_m³_per_s": {"kT = 2 eV": 1.2e-15, "kT = 3 eV": 8.2e-15, "kT = 5 eV": 4.7e-14, "kT = 10 eV": 2.2e-13}, "agreement": "Its first level, at 8.09 eV, is within 1% of ωB97M-V's vertical ionisation energy without its spin–orbit shift. Its peak is 16% above that on Hartree–Fock's levels, and its rate at kT = 3 eV is 26% above theirs."}, "in_ωB97M-V": {"dipole_moment_D": 2.05, "mean_polarisability_Å³": 19.6}, "atoms_in_ωB97X-D3(BJ)_Å": "Pt 0.000 0.000 0.000; C -2.237 -0.466 0.284; C -1.675 -0.293 1.583; C -2.059 0.761 2.580; C -0.690 -1.314 1.774; C -0.668 -2.131 0.595; C -1.618 -1.615 -0.324; H -3.033 0.139 -0.148; H -1.190 1.083 3.171; H -2.480 1.644 2.078; H -2.820 0.371 3.276; H -0.100 -1.469 2.677; H -0.025 -2.994 0.429; H -1.847 -2.022 -1.308; H 0.120 0.664 -1.390; C 1.998 -0.363 -0.315; H 2.479 -0.575 0.653; H 2.116 -1.239 -0.972; H 2.515 0.489 -0.778; C 0.596 1.855 0.641; H 1.083 1.752 1.624; H 1.303 2.342 -0.045; H -0.290 2.501 0.744", "run_times": ["ωB97X-D3(BJ) relaxations of a neutral species, with its vibrations, and its single points in four functionals and with spin–orbit coupling, and its ions at that structure, its Hartree–Fock orbitals and its dipole in small fields, in PySCF (23 atoms): 837 s on 16 vCPUs (Intel Xeon).", "ωB97X-D3(BJ) single points of a neutral and its cation, with the neutral's Hartree–Fock orbitals and G0W0 levels, in PySCF (23 atoms): 115 s on 16 vCPUs (AMD EPYC)."]}